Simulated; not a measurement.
{"formula": "Ca2MgN2", "space_group": "P2_1/c", "property": "electronic permittivity and Born charges", "method": {"name": "HSE06 perturbation theory, with the ions held, on the structure from r²SCAN", "program": "dft", "known_error": "In our tests of HSE06 on 19 crystals without moments, the electronic permittivity was typically 2% from the measured one, and at worst 35% too low."}, "notes": ["The indices and the reflectance, at normal incidence, hold well below the gap and above the vibrations, and the polarisability is by Clausius and Mossotti's relation. A single permittivity is a mean over directions, and the single index and the reflectance follow from the mean electronic permittivity. The principal indices are listed lowest first, and the birefringence is their spread.", "Tensors have x along a and y in the plane of a and b, and a Born tensor is that of the atom at its site's listed position, with a row for each direction of the field. An element's sites are numbered in the structure's order.", "The structure's stability wasn't tested in HSE06.", "The remaining notes are on the crystal's structure and ground state.", "The gap in r²SCAN is typically 20 to 30% too narrow, by our tests."], "caution": "Some of these results are doubtful; see the notes after them.", "values": {"electronic_permittivity": 5.13, "refractive_index": 2.27, "principal_refractive_indices": [2.214, 2.24, 2.341], "birefringence": 0.127, "reflectance_below_the_gap": 0.15, "electronic_polarisability_Å3_per_formula_unit": 10.8, "electronic_permittivity_tensor": [[5.41, 0, -0.18], [0, 5.02, 0], [-0.18, 0, 4.97]], "born_charges_e": [{"site": "Ca1", "mean": 2.06, "tensor": [[2.09, 0.01, 0.04], [0.07, 2.08, 0.14], [0.15, 0.27, 2.02]]}, {"site": "Ca2", "mean": 2.06, "tensor": [[2.09, 0.18, 0.05], [-0.01, 2.04, 0.12], [0.01, 0.09, 2.05]]}, {"site": "Mg", "mean": 1.64, "tensor": [[1.6, -0.22, -0.05], [-0.05, 1.7, -0.1], [-0.11, -0.02, 1.62]]}, {"site": "N1", "mean": -2.88, "tensor": [[-2.93, -0.18, 0], [-0.13, -2.94, 0], [-0.06, 0.11, -2.79]]}, {"site": "N2", "mean": -2.88, "tensor": [[-2.86, 0.22, -0.04], [0.18, -2.89, -0.12], [0.01, -0.01, -2.91]]}]}, "structure": {"cell": {"a": 6.273, "b": 8.143, "c": 6.187, "beta": 97.3}, "sites": [["Ca", "4e", 0.0682, 0.1326, 0.1973], ["Ca", "4e", 0.3343, 0.6326, 0.9464], ["Mg", "4e", 0.3732, 0.1132, 0.8865], ["N", "4e", 0.2715, 0.5938, 0.558], ["N", "4e", 0.2793, 0.1577, 0.5504]], "relaxed_in": "r²SCAN", "starting_structure": "a calculated one from the Materials Project"}, "ground_state": {"method": "r²SCAN", "program": "dft", "energy_above_hull_meV_per_atom": 61, "magnetic_order": "none"}, "notes_on_the_results": {"notes": ["Those differ slightly, which adds to the error of any difference between the runs, and can by itself fail a check.", "The field's k-mesh was a little too coarse. So HSE06's response is corrected by two thirds of the change that r²SCAN shows from that mesh to a converged one, since HSE06's electronic permittivity changed by about that share in our tests. Uncorrected, the mean electronic permittivity is 5.06."]}, "run_times": {"this_property": ["HSE06 single point (20 atoms, 16 k-points): 22 s on 16 vCPUs (Intel Xeon).", "HSE06 DFPT permittivity and Born charges with their ground state (20 atoms, 16 k-points): 22 min on 16 vCPUs (Intel Xeon).", "r²SCAN DFPT permittivity and Born charges with their ground state (20 atoms, 16 k-points): 81 s on 16 vCPUs (Intel Xeon).", "r²SCAN DFPT permittivity and Born charges with their ground state (20 atoms, 60 k-points, further k-points of its own for the field's response): 42 s on 16 vCPUs (AMD EPYC).", "Together these used 6.5 vCPU-hours."]}}